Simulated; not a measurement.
{"property": "binding of a point defect to a dislocation", "host": "AlN", "host_structure": "wurtzite", "dislocation": "perfect basal screw dislocation", "burgers_vector": "1/3⟨11-20⟩, 3.11 Å long", "line": "⟨11-20⟩", "form": "shuffle set, in the middle of a six-membered ring (rings as seen along the line)", "defect": "Si in place of Al", "series": ["Substitutes for Al, and its vacancy, at the perfect basal screw dislocation (shuffle set) in AlN, by defect", "Si in place of Al at the dislocations of AlN, by dislocation"], "definition": "The defect's energy in the perfect crystal less that at its best place found at the core, each over the same cell without it, so that a positive value means attraction. The defect is defined by the atoms added and removed, and may take any shape. The main value has the Fermi level at the middle of each method's own gap, and on each side the charge that HSE06 makes stable there, among those found. The cores' own bands keep their filling.", "cell": "A periodic cell of 576 atoms, 12.4 Å long along the line, has two straight dislocations of opposite sign. Each lies 15 Å from the nearest other, and the cell was strained to cancel its mean stress, except along the line. They were begun undissociated, and the cell is too small for widely split partials. One dislocation takes the defect.", "method": "Plane-wave PAW DFT in our DFT code, at 0 K, with no vibrations or spin–orbit coupling. Every run has a cutoff of 330 eV (the middle of its fade, and below the program's default for many elements) and Gaussian smearing of 0.01 eV. r²SCAN relaxed the structures, at its own lattice. The values in HSE06 and a dielectric-dependent r²SCAN hybrid (23.6% exact exchange, which is 1/ε∞ in r²SCAN) are single points on those. Each supercell's energy follows our DFT code's search for lower electronic states, magnetic ones included. The reference is a perfect supercell of 576 atoms with the same length along the line. Forces are under 0.02 eV/Å, at the k-point (¼, ¼, ¼). Charged cells have Kumagai and Oba's correction, with r²SCAN's static permittivity (a mean of 8.2), and the two cells are aligned by the potential at the atoms farthest from the cores. A charge counts only where our own test finds its carriers bound to the defect, and not spread through the cell or along a core. A carrier that only a hybrid's own relaxation would trap is missed.", "search": "At the core the learned potential PET-MAD made 57 relaxations, from unlike sites and from random leaps. At each charge of the main search another learned potential relaxed 34 starts. DFT relaxed 30 structures: the lowest of those and some sites picked for their strain or bonding, and at other charges its own lowest and some with a bond opened. The perfect crystal was searched likewise, with 3 in DFT.", "known_errors": "This kind of calculation missed its small check against measurements. In Si, r²SCAN binds neutral O 44% and neutral B 90% more strongly than measured, and neutral Au 53% more weakly, though measurements average over sites. A weaker check of sites, mostly against images of nitride alloys, passed with 9 of 10: in eight cases in GaN, AlN and diamond (four from one experiment) r²SCAN puts the solute on the observed side of the core, as its size alone would, and in GaN it picks the dislocation that gathers more Al, but not the one that gathers more Mg. Binding energies in other hosts, and the charge levels, are unchecked. In 15 repeats, a cell with 1.8 times the atoms changed r²SCAN's binding by 0.025 eV (3%) on average, and by up to 0.08 eV (20%) for a charged dopant in GaAs. In 5, a longer line changed it by 0.016 eV (1%) on average. In 29 random cases, two searches from different seeds, one twice as wide and neither with exchanges of atoms, gave main values within 0.05 eV in 25. For a vacancy and an interstitial in SiC they differed by 0.6 and 0.7 eV (19 and 66%). In 6 cases the energy at some charge differed by over 0.1 eV, so the other charges and the levels are less sure. On 67 bindings in 14 semiconductors, r²SCAN in VASP differed by 0.024 eV (2%) on average, and at most by 0.18 eV (43%), for Cu in InP. That leaves out five in which VASP ended in another spin state, and those in which it gave no value. In 58 tests of r²SCAN, PBEsol and RPBE on small cells, these settings gave forces within 0.5% of those at 600 eV with the default cores.", "charge": {"at_the_core": 1, "in_the_perfect_crystal": 1}, "binding_energy_eV": {"r²SCAN": 0.13, "HSE06": 0.13, "dielectric-dependent r²SCAN hybrid": 0.14}, "agreement": "All find attraction. They span 0.01 eV, or 8% of their mean size.", "by_charge": {"+1": {"r²SCAN at the core": "4 N at 1.75–1.82 Å, 0.0 μB", "r²SCAN in the perfect crystal": "4 N at 1.77–1.78 Å, 0.0 μB", "binding_eV": {"r²SCAN": 0.13, "HSE06": 0.13}}, "0": {"r²SCAN at the core": "3 N at 1.73–1.82 Å, 1.0 μB", "r²SCAN in the perfect crystal": "leaves electrons in a band"}, "−1": {"r²SCAN at the core": "3 N at 1.66–1.84 Å, 0.0 μB", "r²SCAN in the perfect crystal": "leaves electrons in a band"}, "−2": {"r²SCAN at the core": "3 N at 1.70–1.89 Å, 1.0 μB, but not stable while the clean core is neutral, so the core itself may hold these carriers", "r²SCAN in the perfect crystal": "not calculated"}, "−3": {"r²SCAN at the core": "2 N at 1.74–1.86 Å, 0.0 μB, but not stable while the clean core is neutral, so the core itself may hold these carriers", "r²SCAN in the perfect crystal": "not calculated"}}, "charge_levels": {"about": "Transitions between the charges that count, in eV above the perfect crystal's valence edge, so with no shallow, hydrogen-like ones. HSE06 has only the charges that r²SCAN makes stable in or near its gap, at the core or in the crystal. The core's are given only within the window in which the clean core stays neutral, as judged by the clean array's bands and by opening a bond to trap two carriers, with like trials of one. Here it's narrowed by a deeper trap, which separate runs found by relaxing a guest's charged form without the guest.", "r²SCAN": {"crystal's_gap": 4.91, "in_the_perfect_crystal": "none found", "window": [0.28, 4.6], "at_the_core": {"+1/−1": 3.44}, "binding_eV_with_the_Fermi_level_at_the_window's_ends": [0.13, 2.44]}, "HSE06": {"crystal's_gap": 5.59, "in_the_perfect_crystal": "none found", "window": [0.27, 5.17], "at_the_core": {"+1/−1": 4.03}, "binding_eV_with_the_Fermi_level_at_the_window's_ends": [0.13, 2.4]}}, "by_place": {"about": "r²SCAN's binding at each unlike place that it relaxed, with the charge +1 there and in the perfect crystal.", "columns": ["x from the core's middle (Å)", "y", "the clean site's volume (% over the crystal's)", "nearest atoms", "binding (eV)"], "rows": [[-3.6, 1.7, 0.2, "4 N at 1.75–1.82 Å", 0.13], [2.0, -3.3, -0.1, "4 N at 1.75–1.82 Å", 0.09], [3.7, -0.8, 0.4, "4 N at 1.75–1.81 Å", 0.07], [7.3, 6.6, 0.0, "4 N at 1.77–1.78 Å", 0.01, "between the dislocations"], [1.9, 1.7, -0.3, "4 N at 1.78–1.79 Å", -0.13], [-1.8, -0.8, 0.8, "4 N at 1.73–1.92 Å", -0.21], [-0.8, 1.7, 2.7, "4 N at 1.72–1.93 Å", -0.42], [2.0, 1.7, -0.3, "4 N at 1.72–1.92 Å", -0.49], [1.0, -0.8, 3.4, "4 N at 1.79–1.87 Å", -0.55]]}, "structures_in_r²SCAN": {"about": "Of the main states. Atoms are given in Å from the guest, with z along the line, and at the core y normal to (0001). The crystal's nearest neighbours are 1.89 Å apart. A Löwdin charge depends on its basis, and suits only a comparison of the two places.", "clean_core": {"period_ang": 3.11, "in_6.21_ang_of_line": {"rings_of_3_4_5_or_7_atoms": {}, "atoms_without_their_four_usual_neighbours": {}}, "shortest_and_longest_bonds_ang": {"Al–N": [1.84, 2.08]}, "least_and_greatest_bond_angle_deg": [91, 133]}, "at_the_core": {"ang_from_the_core's_middle": 3.9, "clean_site's_Voronoi_volume_percent_over_the_crystal's": 0.2, "clean_site's_neighbours": {"N": 4}, "electron's_potential_energy_at_the_clean_site_over_the_far_atoms'_eV": 0.05, "nearest_atoms": "4 N at 1.75–1.82 Å", "ang_off_its_site": 0.01, "host_atoms_that_moved_over_0.3_bonds": 0, "Lowdin_charge_e": 1.45, "moment_added_to_the_cell_muB": 0.0, "charge_correction_eV": 0.11, "atoms": ["Si 0.00 0.00 0.00", "N 1.64 -0.60 -0.09", "N -0.86 -0.58 -1.41", "N 0.02 1.79 -0.13", "N -0.85 -0.56 1.50", "Al -0.87 -2.53 -1.17", "Al -0.89 2.48 1.42", "Al 2.74 -0.01 1.29", "Al -2.70 0.00 -1.46", "Al 1.84 2.45 -0.34", "Al 0.02 0.01 -3.11", "Al 0.02 0.01 3.11", "Al 1.79 -2.51 0.52", "Al -0.89 2.48 -1.71", "Al -2.69 0.00 1.62", "N 0.04 -3.12 0.41", "Al -0.86 -2.51 1.91", "Al 2.79 0.00 -1.88"]}, "in_the_perfect_crystal": {"nearest_atoms": "4 N at 1.77–1.78 Å", "ang_off_its_site": 0.0, "host_atoms_that_moved_over_0.3_bonds": 0, "Lowdin_charge_e": 1.47, "moment_added_to_the_cell_muB": 0.0, "charge_correction_eV": 0.12, "atoms": ["Si 0.00 0.00 0.00", "N 1.68 -0.57 0.00", "N -0.84 -0.57 -1.46", "N -0.84 -0.57 1.46", "N 0.00 1.78 0.00", "Al -0.90 2.48 -1.57", "Al -0.90 2.48 1.57", "Al 1.81 2.48 0.00", "Al 1.78 -2.52 0.00", "Al -0.89 -2.52 1.54", "Al -0.89 -2.52 -1.54", "N 0.00 -3.10 0.00", "Al 2.68 0.00 1.57", "Al 2.68 0.00 -1.57", "Al -2.70 0.00 1.54", "Al -2.70 0.00 -1.54", "Al 0.02 0.00 -3.11", "Al 0.02 0.00 3.11"]}}, "run_times": ["r²SCAN relaxation of the host alone in the dipole's cell, with a search for lower electronic states, in our DFT code (576 atoms): 324 s on 16 vCPUs (AMD EPYC).", "a search of a defect's sites and shapes, with the learned potential PET-MAD, 2 runs (576 atoms): 267 to 313 s each on 16 vCPUs (AMD EPYC, Intel Xeon).", "r²SCAN relaxation of the defect in the dipole's cell, with a search for lower electronic states, in our DFT code, 30 runs (576 atoms): 18 to 57 s each on one H100.", "relaxations with a learned potential, and not DFT, 8 runs (576 atoms): 5 to 27 s each on one shared H100.", "r²SCAN relaxation of the host after the guest has left, in the dipole's cell, with a search for lower electronic states, in our DFT code, 6 runs (576 atoms): 20 to 23 s each on one H100.", "HSE06 single point of the defect in the dipole's cell, with a search for lower electronic states, in our DFT code, 3 runs (576 atoms): 30 to 31 s each on one H100.", "HSE06 single point of the host alone in the dipole's cell, with a search for lower electronic states, in our DFT code (576 atoms): 27 s on one H200.", "r²SCAN relaxation of carriers that the clean core traps, in the dipole's cell, with a search for lower electronic states, in our DFT code, 4 runs (576 atoms): 396 to 1,771 s each on 16 vCPUs (AMD EPYC, Intel Xeon).", "HSE06 single point of carriers that the clean core traps, in the dipole's cell, with a search for lower electronic states, in our DFT code (576 atoms): 1,418 s on 32 vCPUs (AMD EPYC).", "dielectric-dependent r²SCAN hybrid single point of the defect in the dipole's cell, with a search for lower electronic states, in our DFT code (576 atoms): 41 s on one H100.", "dielectric-dependent r²SCAN hybrid single point of the host alone in the dipole's cell, with a search for lower electronic states, in our DFT code (576 atoms): 50 s on one H200.", "r²SCAN relaxation of the host alone in the perfect supercell, with a search for lower electronic states, in our DFT code (576 atoms): 280 s on 16 vCPUs (AMD EPYC).", "r²SCAN relaxation of the defect in the perfect supercell, with a search for lower electronic states, in our DFT code, 3 runs (576 atoms): 18 to 23 s each on one H100.", "HSE06 single point of the defect in the perfect supercell, with a search for lower electronic states, in our DFT code (576 atoms): 30 s on one H100.", "HSE06 single point of the host alone in the perfect supercell, with a search for lower electronic states, in our DFT code (576 atoms): 33 s on one H100.", "dielectric-dependent r²SCAN hybrid single point of the defect in the perfect supercell, with a search for lower electronic states, in our DFT code (576 atoms): 40 s on one H100.", "dielectric-dependent r²SCAN hybrid single point of the host alone in the perfect supercell, with a search for lower electronic states, in our DFT code (576 atoms): 37 s on one H200."]}